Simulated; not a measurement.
{"formula": "Na2TmReN4", "space_group": "Pmn2_1", "property": "relaxed structure and formation energy", "method": {"name": "r²SCAN", "program": "our DFT code", "known_error": "On compounds of trivalent lanthanides with 4f in the core in our tests, it missed measured volumes by 1.5% and five formation enthalpies by 0.1 eV per atom on average. Its competing phases and elements may have used any of our builds. Put on one zero, their energies agreed within 0.13 meV per atom in nine of ten, but about one magnetic run in fifty ended in another state."}, "notes": ["A learned potential took the relaxation's first steps, and DFT finished it. No distortion of lower symmetry was looked for, except any that an order of spins or orbitals brings, so the crystal may be unstable against one.", "The values with spin–orbit coupling rest on a further run, with no atom moved. All the others leave it out. In our tests on six compounds, our DFT code and VASP differed by 0.01 eV per atom on average in the coupling's effect on the formation energy.", "The hull is built from a list of measured and predicted phases of these elements, in the same method. Most of those were relaxed by a learned potential and then loosely by DFT, which in a few left the potential's cell as it was.", "A label such as N1 counts that element's sites, in the structure's order.", "The formation energy is relative to bcc Na, hcp Tm (taken without spin, though weak 5d moments would lower that metal by about 25 meV per atom in r²SCAN with 4f frozen), hcp Re and N₂ molecules.", "Our list of phases has no other structure of this formula, so none was compared.", "Tm is calculated as trivalent, with its 4f electrons held in the core, so their moment and levels are left out. Its PAW file is pslibrary's, regenerated with an added f projector that was set by agreement with VASP.", "Holding 4f in the core leaves false steps in formation energy from one lanthanide to the next. The energy above the hull mostly cancels these steps. A frozen 4f shell overstates the lanthanides' contraction. In our r²SCAN tests against measured cells, insulators' volumes were typically 2% too large with Pr or Nd and 1 to 2% too small with Dy to Tm, against 0.5% too large with Y, La or Lu. Tm's empty 4f level may really lie below the conduction band, and narrow the gap.", "The gap in r²SCAN is usually too narrow, unless a real 4f level lies inside it.", "Its values with spin–orbit coupling are our DFT code's without it, plus the changes that VASP finds in r²SCAN, since our DFT code can't add it with our PAW files that hold 4f electrons in the core."], "values": {"formation_energy_eV_per_atom": -0.831, "energy_above_hull_meV_per_atom": 28, "band_gap_eV": 2.96, "gap_is_direct": false, "least_direct_gap_eV": 3.01, "density_g_per_cm3": 6.03, "volume_Å3_per_atom": 15.74, "magnetic_order_without_4f_moments": "none", "formation_energy_with_spin_orbit_eV_per_atom": -0.815, "band_gap_with_spin_orbit_eV": 2.9, "least_direct_gap_with_spin_orbit_eV": 2.94, "dimensions_of_bonding": 3, "is_polar": true, "nearest_neighbours_Å": {"Re–N": 1.79, "Tm–N": 2.14, "Na–N": 2.31}, "neighbours": {"Na": "5 N (4 at 2.31 to 2.46 and 1 at 3.13 Å)", "Tm": "4 N (1 at 2.14 and 3 at 2.23 Å), 4 Re (1 at 3.35, 2 at 3.45 and 1 at 3.49 Å) and 4 Na (2 at 3.47 and 2 at 3.55 Å) [TmN₄ tetrahedron, angles 105 to 118°]", "Re": "4 N (1 at 1.79, 1 at 1.82 and 2 at 1.83 Å), 4 Tm (1 at 3.35, 2 at 3.45 and 1 at 3.49 Å) and 2 Na at 3.36 Å [ReN₄ tetrahedron, angles 107 to 113°]", "N1": "1 Re at 1.82 Å, 1 Tm at 2.23 Å and 2 Na at 2.46 Å", "N2": "1 Re at 1.79 Å, 1 Tm at 2.14 Å and 2 Na at 2.31 Å", "N3": "1 Re at 1.83 Å, 1 Tm at 2.23 Å and 3 Na (1 at 2.39, 1 at 2.42 and 1 at 3.13 Å)"}, "shortest_distances_of_other_pairs_Å": {"Na–Na": 3.38}, "lowest_mixture_of_other_formulas": [{"formula": "Na7Re2N7", "space_group": "P1", "share_of_atoms": 0.4, "formation_energy_eV_per_atom": -0.441, "structure_is_from": "our own calculations"}, {"formula": "NaReN2", "space_group": "P6_3/mmc", "share_of_atoms": 0.3, "formation_energy_eV_per_atom": -0.493, "structure_is_from": "our own calculations"}, {"formula": "TmN", "space_group": "Fm-3m", "share_of_atoms": 0.25, "formation_energy_eV_per_atom": -2.136, "structure_is_from": "the Materials Project"}, {"formula": "N2", "space_group": "Pa-3", "share_of_atoms": 0.05, "formation_energy_eV_per_atom": -0.016, "structure_is_from": "the Materials Project"}], "energy_above_that_mixture_meV_per_atom": 28}, "structure": {"cell": {"a": 6.882, "b": 6.66, "c": 5.494}, "sites": [["Na", "4b", 0.2457, 0.1535, 0], ["Tm", "2a", 0, 0.3612, 0.491], ["Re", "2a", 0, 0.6679, 0.9755], ["N", "2a", 0, 0.4111, 0.0888], ["N", "2a", 0, 0.6554, 0.6497], ["N", "4b", 0.2218, 0.7991, 0.0647]], "relaxed_in": "r²SCAN", "before_relaxation": {"source": "a calculated one from the Alexandria database", "space_group": "Pmn2_1", "cell": {"a": 6.917, "b": 6.678, "c": 5.658}, "sites": [["Na", "4b", 0.247, 0.1559, 0], ["Tm", "2a", 0, 0.3613, 0.4922], ["Re", "2a", 0, 0.6667, 0.9827], ["N", "2a", 0, 0.4104, 0.1012], ["N", "2a", 0, 0.6513, 0.6619], ["N", "4b", 0.2228, 0.7997, 0.071]]}}, "notes_on_the_results": {"notes": ["Through its 5 N, Na shares edges with 2 Na, 1 Tm and 1 Re, and corners with 4 Na (Na–N–Na 87 to 164°), 3 Tm and 3 Re. Through its 4 N, Tm shares edges with 2 Na, and corners with 6 Na and 4 Re. Through its 4 N, Re shares edges with 2 Na, and corners with 6 Na and 4 Tm.", "No moments survive from a start with parallel spins.", "The band gap is indirect, from a point near k = (0.37, 0.5, 0.44) to a point near k = (0.39, 0, 0.29). The least direct gap lies at a point near k = (0.5, 0.14, 0.41). Here k is in the reciprocal axes of the conventional cell.", "In VASP's r²SCAN, the gap with spin–orbit coupling is 2.90 eV, against 2.96 eV without it."]}, "run_times": {"relaxation_and_ground_state": ["The learned potential PET-OMat, first guess at the structure, which DFT may not use (16 atoms): 7 s on 4 vCPUs (Intel Xeon).", "Our DFT code, r²SCAN single point, 2 runs (16 atoms): 9 s (36 k-points, spin-polarised) and 13 s (160 k-points) on 4 vCPUs (AMD EPYC).", "Our DFT code, r²SCAN relaxation (16 atoms, 36 k-points, 6 steps): 12 s on 4 vCPUs (AMD EPYC).", "Our DFT code, r²SCAN single point with band energies (16 atoms, 48 k-points, bands at 70 k-points): 10 s on 16 vCPUs (AMD EPYC).", "Our DFT code, r²SCAN single point with band energies, 5 runs (16 atoms, 48 k-points): from 6 s (bands at 6 k-points) to 13 s (bands at 45 k-points) on 4 vCPUs (AMD EPYC), summing to 48 s."]}}